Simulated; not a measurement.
{"formula": "Y2CoIr3P4", "space_group": "P-4m2", "property": "relaxed structure and formation energy", "method": {"name": "r²SCAN", "program": "dft", "known_error": "On magnetic metals in our tests, it missed measured formation enthalpies by 0.08 eV per atom and volumes by 2% on average. Its competing phases and elements may have used any of our builds. Put on one zero, their energies agreed within 0.13 meV per atom in nine of ten, but about one magnetic run in fifty ended in another state."}, "notes": ["A learned potential took the relaxation's first steps, and DFT finished it. No distortion of lower symmetry was looked for, except any that an order of spins or orbitals brings, so the crystal may be unstable against one.", "The values with spin–orbit coupling rest on a further run, with no atom moved and the spins started along c. All the others leave it out.", "The hull is built from a list of measured and predicted phases of these elements, in the same method. Most of those were relaxed by a learned potential and then loosely by DFT, which in a few left the potential's cell as it was.", "In our tests the cohesive energies of 22 transition metals missed by 0.4 eV per atom on average, and a compound carries its elements' errors in proportion.", "The states at the Fermi level are averaged over about 0.1 eV.", "A label such as Ir1 counts that element's sites, in the structure's order.", "Our list of phases has no other structure of this formula, so none was compared.", "r²SCAN puts the magnetic metals Cr, Fe and Co too low in energy beside many of their compounds, so one that has been made can seem unstable, most of all where that element is among its competing phases. In our tests, the formation energies of CoSb, Co₂P, Zr₂Co, HfCo₂, FeGe, FeSi and Cr₃Si lay about 0.1 to 0.2 eV per atom above measured ones, but those of Pt's alloys with Cr or Fe (CrPt₃, FePt, FePt₃ and Fe₃Pt) lay about as far below.", "r²SCAN can give a metal moments that are too large, or that the real one lacks, and can choose the wrong order."], "values": {"formation_energy_eV_per_atom": -1.05, "energy_above_hull_meV_per_atom": 75, "cohesive_energy_eV_per_atom": 5.84, "band_gap_eV": 0.0, "states_at_fermi_level_per_eV_per_atom": 0.41, "unenhanced_sommerfeld_coefficient_mJ_per_K2_per_mol_of_atoms": 0.97, "density_g_per_cm3": 9.85, "volume_Å3_per_atom": 15.8, "magnetic_order": "antiferromagnetic", "kind_of_order_is_decided_in_this_method": true, "net_moment_μB_per_formula_unit": 0.0, "formation_energy_with_spin_orbit_eV_per_atom": -1.043, "band_gap_with_spin_orbit_eV": 0.0, "states_at_fermi_level_with_spin_orbit_per_eV_per_atom": 0.43, "dimensions_of_bonding": 3, "is_polar": false, "nearest_neighbours_Å": {"Ir–P": 2.32, "Co–P": 2.39, "Y–P": 3.07}, "neighbours": {"Y": "8 P (4 at 3.07 and 4 at 3.14 Å), 2 Co at 3.15 Å and 7 Ir (6 at 3.15 and 1 at 3.35 Å) [1 more P at 3.59 Å]", "Co": "4 P at 2.39 Å, 4 Ir at 2.91 Å and 4 Y at 3.15 Å [CoP₄ tetrahedron, angles 105 to 119°]", "Ir1": "4 P at 2.39 Å, 4 Co at 2.91 Å and 4 Y at 3.15 Å [IrP₄ tetrahedron, angles 105 to 119°]", "Ir2": "5 P (4 at 2.32 and 1 at 2.37 Å) and 5 Y (4 at 3.15 and 1 at 3.35 Å) [distorted IrP₅ square pyramid]", "P1 and P2": "4 Ir at 2.32 Å and 4 Y at 3.07 Å", "P3": "3 Ir (1 at 2.37 and 2 at 2.39 Å), 2 Co at 2.39 Å and 4 Y at 3.14 Å"}, "shortest_distances_of_other_pairs_Å": {"Ir–Ir": 3.62}, "lowest_mixture_of_other_formulas": [{"formula": "Y4Ir8P7", "space_group": "P2_1/m", "share_of_atoms": 0.643, "formation_energy_eV_per_atom": -1.161, "structure_is_by_analogy": true}, {"formula": "YCo5P3", "space_group": "Pnma", "share_of_atoms": 0.18, "formation_energy_eV_per_atom": -0.772, "structure_is_from": "the Materials Project"}, {"formula": "YP", "space_group": "Fm-3m", "share_of_atoms": 0.089, "formation_energy_eV_per_atom": -1.872, "structure_is_from": "the Materials Project"}, {"formula": "IrP2", "space_group": "P2_1/c", "share_of_atoms": 0.088, "formation_energy_eV_per_atom": -0.829, "structure_is_from": "the Materials Project"}], "energy_above_that_mixture_meV_per_atom": 75}, "structure": {"cell": {"a": 4.119, "c": 9.311}, "sites": [["Y", "2g", 0, 0.5, 0.2554], ["Co", "1a", 0, 0, 0], ["Ir", "1b", 0.5, 0.5, 0], ["Ir", "2g", 0, 0.5, 0.6156], ["P", "1c", 0.5, 0.5, 0.5], ["P", "1d", 0, 0, 0.5], ["P", "2g", 0, 0.5, 0.87]], "relaxed_in": "r²SCAN", "before_relaxation": {"source": "a calculated one from the Alexandria database", "space_group": "P-4m2", "cell": {"a": 4.123, "c": 9.415}, "sites": [["Y", "2g", 0, 0.5, 0.2535], ["Co", "1a", 0, 0, 0], ["Ir", "1b", 0.5, 0.5, 0], ["Ir", "2g", 0, 0.5, 0.6174], ["P", "1c", 0.5, 0.5, 0.5], ["P", "1d", 0, 0, 0.5], ["P", "2g", 0, 0.5, 0.8686]]}}, "notes_on_the_results": {"notes": ["Through its 8 P, Y shares faces with 4 Y and 5 Ir, edges with 4 Y, 2 Co and 2 Ir, and corners with 4 Y, 4 Co and 8 Ir. Through its 4 P, Co shares edges with 4 Y and 4 Ir, and corners with 8 Y, 4 Co (Co–P–Co 119°) and 4 Ir. Through its 4 P, Ir1 shares edges with 4 Y and 4 Co, and corners with 8 Y and 8 Ir (Ir–P–Ir 119 to 120°). Through its 5 P, Ir2 shares faces with 5 Y, edges with 4 Ir, and corners with 4 Y, 2 Co and 6 Ir (Ir–P–Ir 120 to 125°).", "The formation energy is relative to hcp Y (ferromagnetic in r²SCAN, unlike the real metal; the moments lower that metal by about 40 meV per Y atom), ferromagnetic fcc Co (lower in r²SCAN than its usual form), fcc Ir and black P (measured enthalpies usually start from red P or else from white P, which lies higher)."]}, "run_times": {"relaxation_and_ground_state": ["The learned potential PET-OMat, first guess at the structure, which DFT may not use (10 atoms): 9 s on 4 vCPUs (AMD EPYC).", "r²SCAN single point, 9 runs: from 10 s (10 atoms, 196 k-points, light settings) to 37 s (20 atoms, 108 k-points, spin-polarised, light settings) on 4 vCPUs (AMD EPYC), summing to 3.3 min.", "r²SCAN single point, 4 runs (spin-polarised): from 21 s (20 atoms, 128 k-points, light settings) to 23 s (20 atoms, 288 k-points) on 16 vCPUs (AMD EPYC), summing to 87 s.", "r²SCAN relaxation, 2 runs (spin-polarised): 20 s (10 atoms, 256 k-points, 5 steps) and 31 s (20 atoms, 288 k-points, 4 steps) on 16 vCPUs (AMD EPYC).", "r²SCAN single point with band energies (20 atoms, 288 k-points, bands at 87 k-points, spin-polarised): 52 s on 16 vCPUs (AMD EPYC).", "r²SCAN single point with density of states (20 atoms, 75 k-points, 600-point k-mesh for the density of states, spin-polarised): 24 s on 16 vCPUs (AMD EPYC).", "r²SCAN+SOC single point with density of states (20 atoms, 75 k-points, 600-point k-mesh for the density of states): 49 s on 16 vCPUs (AMD EPYC).", "Together these used 84 vCPU-minutes."]}}